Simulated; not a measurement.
{"formula": "C10H8N4I4", "space_group": "P-1", "property": "spin–orbit splittings at the band edges", "method": {"name": "r²SCAN with spin–orbit coupling", "program": "dft", "known_error": "In our tests on 11 semiconductors with no atom heavier than tellurium, r²SCAN's split-off energies were typically 5% under the measured ones (in Carrier and Wei, arXiv:cond-mat/0403409), while its gaps are usually too narrow, and its spin splittings have had only one test against measurement (Sakano et al., arXiv:1205.3005)."}, "notes": ["The bands, and so the gap, were made self-consistent with spin–orbit coupling, with no atom moved.", "The crystal has an inversion, which with time reversal keeps every level twofold, so no band's spins are split.", "Coordinates of k are in the reciprocal axes of the conventional cell.", "The remaining notes are on the crystal's structure and ground state.", "With spin–orbit coupling a gap in r²SCAN+rVV10 is usually too narrow, so it needn't be nearer the real one than the gap without."], "caution": "The crystal's structure or ground state is in some doubt; see the notes after the results.", "structure": {"cell": {"a": 6.541, "b": 7.204, "c": 8.904, "alpha": 68.2, "beta": 84.04, "gamma": 81.78}, "sites": [["C", "2i", 0.0528, 0.3072, 0.2327], ["C", "2i", 0.0854, 0.6994, 0.5144], ["C", "2i", 0.0932, 0.192, 0.5584], ["C", "2i", 0.2354, 0.1978, 0.2957], ["C", "2i", 0.2556, 0.1398, 0.4622], ["H", "2i", 0.0272, 0.3554, 0.105], ["H", "2i", 0.1071, 0.148, 0.6875], ["H", "2i", 0.2172, 0.6556, 0.4453], ["H", "2i", 0.3593, 0.1593, 0.2182], ["N", "2i", 0.1025, 0.6431, 0.6737], ["N", "2i", 0.4341, 0.0327, 0.5433], ["I", "2i", 0.2472, 0.8284, 0.0569], ["I", "2i", 0.4012, 0.429, 0.7964]], "relaxed_in": "r²SCAN+rVV10", "starting_structure": "a measured one from the Crystallography Open Database"}, "values": {"r²SCAN_gap_without_the_coupling_eV": 1.22, "r²SCAN_gap_with_the_coupling_eV": 1.02, "valence_top_at": "zone-boundary point k = (0, 0, 0.5)", "conduction_bottom_at": "zone-boundary point k = (0, 0, 0.5)", "valence_spin_splitting_meV": 0, "valence_spin_splitting_coefficient_α_eV_Å": 0, "conduction_spin_splitting_meV": 0, "conduction_spin_splitting_coefficient_α_eV_Å": 0}, "ground_state": {"method": "r²SCAN+rVV10", "program": "dft", "energy_above_hull_meV_per_atom": 314, "magnetic_order": "none"}, "notes_on_the_results": {"notes": ["Without the coupling, neither edge is a threefold level that lies clear of the other bands, so no split-off energy is given.", "The remaining notes are on the crystal's structure and ground state.", "Its volume ends 6% smaller than in the measured structure from which it began. The calculation leaves out thermal and zero-point expansion.", "In our tests on crystals of molecules, so narrow a gap in r²SCAN+rVV10 was typically 25 to 40% narrower than HSE06's, which may itself be too narrow."]}, "run_times": {"this_property": ["r²SCAN single point, 2 runs (26 atoms): 8 s (32 k-points) and 17 s (100 k-points) on 16 vCPUs (Intel Xeon).", "r²SCAN single point with band energies, 3 runs (26 atoms, 32 k-points): from 11 s (bands at 15 k-points) to 27 s (bands at 47 k-points) on 16 vCPUs (Intel Xeon), summing to 55 s.", "r²SCAN+SOC single point with band energies (26 atoms, 32 k-points, with a search for the band edges over many further k-points): 28 s on 16 vCPUs (Intel Xeon).", "Together these used 29 vCPU-minutes."]}}